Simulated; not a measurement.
{"formula": "LaCu2Zn", "space_group": "Pnma", "property": "electric field gradients and quadrupole couplings", "method": {"name": "r²SCAN", "program": "dft", "known_error": "In our tests on 74 crystals, 83 quadrupole couplings of various elements lay typically 10% from the measured ones, and within 25% four times in five, though small ones can be far off."}, "notes": ["The gradients are for atoms at rest. Vzz is the tensor's principal value of largest size. A coupling is the size of eQVzz/h, for the isotope's tabulated quadrupole moment Q (Stone, IAEA, INDC(NDS)-0833, 2021). A site's number counts its element's sites in the structure's order."], "caution": "Some of these results are doubtful; see the notes after them.", "structure": {"cell": {"a": 7.032, "b": 4.222, "c": 9.883}, "sites": [["La", "4c", 0.2304, 0.25, 0.1855], ["Cu", "4c", 0.0679, 0.25, 0.9015], ["Cu", "4c", 0.2557, 0.25, 0.4702], ["Zn", "4c", 0.4413, 0.25, 0.9032]], "relaxed_in": "r²SCAN", "starting_structure": "a calculated one from the Alexandria database"}, "values": {"sites": {"La": {"Vzz_1e21_V_per_m2": 10.0, "asymmetry": 0.8, "isotope": "139La", "quadrupole_coupling_size_MHz": 50.0, "highest_NQR_line_MHz": 9.99}, "Cu1": {"Vzz_1e21_V_per_m2": -1.58, "asymmetry": 0.79, "Vzz_axis": "towards a neighbouring Zn", "isotope": "63Cu", "quadrupole_coupling_size_MHz": 8.38, "highest_NQR_line_MHz": 4.61}, "Cu2": {"Vzz_1e21_V_per_m2": 8.38, "asymmetry": 0.04, "Vzz_axis": "along c (towards a neighbouring La)", "isotope": "63Cu", "quadrupole_coupling_size_MHz": 44.6, "highest_NQR_line_MHz": 22.3}, "Zn": {"Vzz_1e21_V_per_m2": -3.27, "asymmetry": 0.51, "isotope": "67Zn", "quadrupole_coupling_size_MHz": 9.65, "highest_NQR_line_MHz": 2.77}}}, "ground_state": {"method": "r²SCAN", "program": "dft", "energy_above_hull_meV_per_atom": 23, "magnetic_order": "none"}, "notes_on_the_results": {"notes": ["By Löwdin's projections, Cu1's d orbitals hold 9.74 electrons, and dxy + dx²−y² − (dxz + dyz)/2 − dz² is +0.01, with z along the axis of Vzz; Cu2's d orbitals hold 9.74 electrons, and dxy + dx²−y² − (dxz + dyz)/2 − dz² is +0.03, with z along the axis of Vzz. These counts move charge from anions to cations, so they compare only between sites with like neighbours, and to about 0.03 electron. A positive imbalance makes Vzz more positive, but uneven p orbitals, which aren't counted, often outweigh it.", "At La and Zn, a coarser mesh of k-points may change the gradient by up to a quarter, or by 0.04 × 10²¹ V/m² where it is small.", "The remaining notes are on the crystal's structure and ground state.", "Another structure of this formula, one built by analogy with a form of LaMgCu₂, in space group P6_3/mmc, lies 6 meV per atom below the crystal."]}, "run_times": {"this_property": ["r²SCAN single point with electric field gradients, 2 runs (16 atoms): 45 s (320 k-points) and 73 s (630 k-points) on 16 vCPUs (Intel Xeon).", "r²SCAN single point (16 atoms, 320 k-points): 38 s on 16 vCPUs (Intel Xeon).", "Together these used 42 vCPU-minutes."]}}